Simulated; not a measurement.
{"material": "amorphous SiO₂/largely crystalline HfO₂ with an oxide layer of 50% Sr and 50% V", "family": "dipole layers between amorphous silica and largely crystalline hafnia", "design": {"dopant": "V", "codopant": "Sr", "share": 50}, "added_cations_1e14_per_cm2": {"Sr": 3.63, "V": 3.63}, "method": "Learned potentials made this structure. NEP89 quenched the two films, and PET-MAD relaxed them, and then, with every mass set to 25 u, melted the middle of the stack at 5000 K, held it at 3200 K for 4.5 ps, cooled it to 1400 K in 9 ps and then to 100 K, and relaxed it. r²SCAN at 500 eV (PAW, Γ point, dipole correction) then relaxed it for up to 12 steps, towards 0.12 eV/Å. Atoms tagged 0 stayed where the potentials put them, and those tagged 2 moved as one body. The undoped stacks' and crystalline oxides' values were calculated beforehand in the DFT code, with the same PAW files. A threshold shift is the vacuum step of a blank, which is the same stack with a layer of HfO₂, less this stack's.", "check_against_measurements": "This method missed its check: for six elements, differences between mean shifts were 0.32 V off, where 0.25 was allowed and predicting no change gives 0.44. That supports a large change's direction, and not its size. The other quantities are unchecked. Measured with Sr alone, in other stacks: the most negative of five caps of unknown dose (Kirsch et al., Applied Physics Letters, 2008), whose shifts were 0.25 to 0.6 V in size (Sivasubramani et al., VLSI Symposium 2007). No measured shift was compared for V.", "limits": "There is no silicon channel, gate metal or fixed charge, and the layer was put at the interface by hand. The potentials have no explicit long-range electrostatics. PET-MAD's energies favour large dipoles more than r²SCAN's do, so it probably exaggerates differences between layers. The slab's free faces can set its gap. The melt's height is fixed by an assumed volume for each oxide, which the added thickness mostly repeats.", "note": "This is one small glass. Its step scatters from glass to glass by 0.6 to 1.2 V, depending on the layer, so only the mean of many is a prediction. A state's shares are as the DFT code divides it among the atoms, and another division would give other shares.", "zero_of_the_shifts": "The blank only adds HfO₂ to HfO₂, which should shift nothing, yet its vacuum step lies 0.26 ± 0.05 V from that of the stack with no layer, for an unknown cause. So the zero of these shifts is unsure by about that much, and those from the blank were mostly more negative than the measured ones.", "threshold_shift_of_all_cells_V": {"mean": -0.648, "standard_error": 0.08, "cells": 126, "mean_from_the_stack_with_no_layer": -0.387}, "r2SCAN": {"vacuum_step_hafnia_less_silica_eV": -0.929, "slab_gap_eV": 2.502, "highest_filled_state_shares": {"O": 0.94, "Si": 0.0, "Hf": 0.05, "Sr": 0.01, "V": 0.0}, "lowest_empty_state_shares": {"O": 0.26, "Si": 0.0, "Hf": 0.03, "Sr": 0.0, "V": 0.7}, "threshold_shift_V": -0.679, "largest_force_left_eV_per_angstrom": 0.081, "dopants": {"Sr": {"effective_coordination_number": 4.94, "oxygen_bond_angstrom": 2.481, "share_of_its_oxygens_on_Si": 0.19, "share_of_its_oxygens_on_Hf": 0.62}, "V": {"effective_coordination_number": 3.79, "oxygen_bond_angstrom": 1.731, "share_of_its_oxygens_on_Si": 0.07, "share_of_its_oxygens_on_Hf": 0.6}}, "Si_O_Si_bridges": 46, "oxygens_on_one_Si": 4, "O_O_bonds": 0}, "structure_from_the_learned_potentials": {"cell_angstrom": [10.5, 10.5, 30.0], "elements": "O O O Si O Si O Si O O O Si Si O Si O Si O O Si O O O Si Si O O O Si Si O Si O Si O Si O Si O Si O O Si O Si O O O O Si O O O O O O O O O O Si O Si O Si O O O O O Si O Hf Hf O Hf O O O O O O Hf O Hf Hf O Hf O Hf O O O O O Hf Hf Hf O O Hf O Hf O O O O Hf Hf O O O Hf O O O Hf O O Hf O O O Hf O O O O O O Hf O Hf O O O Hf O O Hf O O Hf O O Sr O Sr O V Sr O Sr O V O O O O O V O O V O O", "tags": "1110100110100011111010010000001110010101011001001011010100111100100011102221121221221211112211121112121211212121221211222122212121112122121212211111111111111111111111", "positions_angstrom": [[2.67, 5.815, 10.212], [3.549, 1.525, 11.928], [4.54, 0.101, 10.027], [3.048, 6.274, 8.709], [5.652, 5.617, 9.844], [3.704, 4.766, 6.244], [3.866, 1.414, 7.754], [3.375, 0.062, 11.182], [0.518, 8.813, 12.144], [5.513, 8.206, 5.629], [6.723, 5.018, 12.212], [8.765, 9.824, 6.562], [5.03, 0.634, 8.571], [2.208, 0.648, 5.805], [1.88, 8.408, 12.884], [6.394, 10.084, 12.179], [5.629, 7.131, 9.257], [8.5, 8.456, 11.57], [8.502, 1.62, 10.093], [8.962, 6.721, 6.753], [4.492, 6.398, 12.203], [8.94, 5.704, 8.033], [10.147, 10.12, 5.717], [3.05, 5.805, 11.781], [7.987, 1.631, 8.548], [7.657, 6.452, 5.782], [0.04, 3.918, 9.19], [5.44, 9.821, 7.68], [5.764, 9.775, 6.073], [8.961, 4.293, 8.829], [3.129, 9.363, 12.311], [6.889, 8.673, 11.746], [0.651, 1.542, 8.873], [3.611, 1.467, 6.154], [2.461, 5.691, 5.641], [5.842, 6.132, 13.003], [8.666, 0.412, 7.752], [9.193, 1.842, 11.55], [1.766, 6.825, 7.888], [0.847, 10.488, 9.231], [6.324, 6.992, 7.826], [7.888, 4.31, 10.078], [3.627, 3.01, 11.248], [6.371, 1.542, 8.621], [6.106, 6.777, 6.221], [9.355, 0.348, 12.23], [8.414, 3.063, 7.899], [5.112, 5.533, 5.818], [2.033, 10.438, 10.304], [1.471, 6.856, 6.279], [6.267, 8.097, 10.353], [10.081, 9.766, 9.917], [4.819, 0.511, 5.477], [0.65, 5.998, 14.708], [8.879, 8.308, 7.158], [5.21, 3.313, 10.823], [3.632, 4.993, 7.864], [3.628, 3.132, 5.831], [2.058, 6.822, 12.516], [0.206, 2.454, 11.324], [9.739, 9.462, 11.463], [6.602, 7.585, 13.014], [1.202, 9.896, 6.224], [1.726, 8.403, 5.744], [6.383, 4.475, 10.695], [1.096, 9.805, 7.828], [4.09, 7.516, 8.907], [7.354, 10.024, 5.745], [8.367, 2.682, 12.604], [2.509, 3.006, 10.049], [0.91, 2.762, 9.889], [10.402, 6.494, 6.011], [4.136, 9.457, 24.089], [9.392, 9.452, 24.101], [5.282, 0.704, 24.523], [2.971, 9.618, 20.301], [7.124, 5.887, 18.898], [0.356, 2.452, 22.704], [0.409, 7.444, 16.943], [5.608, 5.956, 22.704], [5.278, 4.207, 24.518], [5.201, 6.93, 16.81], [4.132, 5.954, 24.088], [8.138, 2.452, 22.518], [6.971, 7.462, 15.387], [1.473, 0.704, 22.986], [7.16, 4.226, 20.844], [0.512, 7.718, 19.146], [1.841, 6.077, 18.857], [8.355, 6.156, 20.44], [0.359, 9.454, 22.706], [8.133, 5.956, 22.517], [1.68, 0.722, 20.897], [1.623, 4.246, 20.821], [4.23, 3.934, 20.396], [1.468, 7.703, 22.982], [5.781, 4.434, 19.167], [2.868, 2.39, 20.408], [7.002, 7.759, 20.732], [2.842, 0.709, 24.461], [8.306, 9.614, 17.057], [0.035, 7.698, 24.516], [3.045, 5.818, 20.4], [5.278, 7.704, 24.519], [6.118, 4.297, 16.941], [6.926, 0.671, 20.918], [8.096, 0.704, 24.479], [6.004, 7.7, 18.78], [4.133, 2.454, 24.091], [4.041, 0.879, 19.985], [2.881, 5.951, 22.499], [9.573, 9.218, 18.579], [1.469, 4.202, 22.984], [2.887, 9.465, 22.501], [3.128, 4.232, 12.222], [5.613, 9.457, 22.709], [8.1, 2.284, 20.377], [9.599, 3.142, 19.313], [2.838, 4.205, 24.457], [9.39, 2.45, 24.1], [0.353, 5.951, 22.7], [1.926, 2.665, 18.702], [8.093, 7.705, 24.474], [6.724, 4.205, 23.0], [0.035, 4.201, 24.518], [1.001, 3.493, 14.324], [2.886, 2.452, 22.5], [9.383, 0.728, 20.392], [2.839, 7.706, 24.451], [7.02, 9.585, 18.742], [8.332, 9.559, 20.382], [9.585, 7.86, 20.685], [9.387, 5.95, 24.1], [3.976, 4.841, 17.916], [8.092, 4.203, 24.474], [8.142, 9.462, 22.518], [0.653, 4.301, 18.834], [0.039, 0.701, 24.521], [1.969, 7.682, 20.831], [6.728, 0.705, 23.003], [4.437, 8.897, 19.104], [5.612, 2.454, 22.71], [6.723, 7.705, 23.001], [9.864, 5.869, 19.199], [6.75, 2.618, 18.731], [9.185, 4.63, 13.772], [1.692, 9.37, 18.843], [7.18, 0.911, 13.866], [5.897, 5.806, 14.574], [4.696, 5.256, 16.491], [5.258, 0.539, 18.114], [8.327, 1.155, 17.188], [0.319, 0.892, 18.525], [8.227, 3.338, 15.652], [7.283, 2.599, 16.776], [1.534, 8.453, 14.475], [7.592, 7.68, 17.231], [6.063, 1.789, 15.999], [4.84, 6.339, 19.802], [8.877, 7.061, 14.865], [1.515, 4.666, 15.32], [0.783, 4.312, 16.828], [3.357, 4.906, 15.387], [0.042, 7.822, 15.388], [6.947, 9.44, 15.443], [9.814, 9.372, 15.67]]}, "structure_after_r2SCAN": {"cell_angstrom": [10.5, 10.5, 30.0], "elements": "O O O Si O Si O Si O O O Si Si O Si O Si O O Si O O O Si Si O O O Si Si O Si O Si O Si O Si O Si O O Si O Si O O O O Si O O O O O O O O O O Si O Si O Si O O O O O Si O Hf Hf O Hf O O O O O O Hf O Hf Hf O Hf O Hf O O O O O Hf Hf Hf O O Hf O Hf O O O O Hf Hf O O O Hf O O O Hf O O Hf O O O Hf O O O O O O Hf O Hf O O O Hf O O Hf O O Hf O O Sr O Sr O V Sr O Sr O V O O O O O V O O V O O", "tags": "1110100110100011111010010000001110010101011001001011010100111100100011102221121221221211112211121112121211212121221211222122212121112122121212211111111111111111111111", "positions_angstrom": [[2.691, 5.823, 10.215], [3.559, 1.565, 11.92], [4.558, 0.123, 10.028], [3.048, 6.274, 8.709], [5.662, 5.658, 9.871], [3.704, 4.766, 6.244], [3.866, 1.414, 7.754], [3.399, 0.101, 11.18], [0.532, 8.86, 12.182], [5.513, 8.206, 5.629], [6.737, 5.067, 12.224], [8.765, 9.824, 6.562], [5.03, 0.634, 8.571], [2.208, 0.648, 5.805], [1.924, 8.457, 12.872], [6.422, 10.153, 12.129], [5.634, 7.156, 9.256], [8.523, 8.513, 11.52], [8.524, 1.638, 10.085], [8.962, 6.721, 6.753], [4.517, 6.442, 12.232], [8.94, 5.704, 8.033], [10.147, 10.12, 5.717], [3.086, 5.847, 11.782], [7.987, 1.631, 8.548], [7.657, 6.452, 5.782], [0.04, 3.918, 9.19], [5.44, 9.821, 7.68], [5.764, 9.775, 6.073], [8.961, 4.293, 8.829], [3.169, 9.404, 12.298], [6.916, 8.74, 11.7], [0.703, 1.565, 8.84], [3.611, 1.467, 6.154], [2.461, 5.691, 5.641], [5.891, 6.212, 13.012], [8.666, 0.412, 7.752], [9.222, 1.878, 11.538], [1.766, 6.825, 7.888], [0.88, 10.514, 9.223], [6.324, 6.992, 7.826], [7.892, 4.331, 10.077], [3.64, 3.055, 11.25], [6.371, 1.542, 8.621], [6.106, 6.777, 6.221], [9.369, 0.396, 12.238], [8.414, 3.063, 7.899], [5.112, 5.533, 5.818], [2.064, 10.464, 10.296], [1.471, 6.856, 6.279], [6.284, 8.159, 10.31], [10.118, 9.817, 9.93], [4.819, 0.511, 5.477], [0.757, 6.108, 14.695], [8.879, 8.308, 7.158], [5.225, 3.351, 10.842], [3.632, 4.993, 7.864], [3.628, 3.132, 5.831], [2.08, 6.878, 12.474], [0.249, 2.448, 11.304], [9.768, 9.514, 11.473], [6.643, 7.662, 12.962], [1.202, 9.896, 6.224], [1.726, 8.403, 5.744], [6.398, 4.513, 10.714], [1.096, 9.805, 7.828], [4.09, 7.516, 8.907], [7.354, 10.024, 5.745], [8.418, 2.765, 12.568], [2.533, 3.045, 10.042], [0.941, 2.777, 9.871], [10.402, 6.494, 6.011], [4.335, 9.727, 24.075], [9.592, 9.722, 24.087], [5.481, 0.974, 24.509], [3.136, 9.879, 20.29], [7.313, 6.136, 18.875], [0.555, 2.722, 22.691], [0.528, 7.6, 16.934], [5.807, 6.226, 22.69], [5.478, 4.477, 24.504], [5.341, 7.118, 16.8], [4.331, 6.224, 24.075], [8.337, 2.723, 22.504], [7.087, 7.62, 15.374], [1.672, 0.974, 22.973], [7.349, 4.489, 20.823], [0.686, 7.969, 19.134], [2.032, 6.329, 18.838], [8.523, 6.414, 20.427], [0.558, 9.724, 22.692], [8.333, 6.226, 22.504], [1.867, 0.988, 20.884], [1.811, 4.508, 20.806], [4.42, 4.189, 20.378], [1.667, 7.973, 22.969], [5.975, 4.68, 19.143], [3.059, 2.647, 20.397], [7.17, 8.021, 20.706], [3.041, 0.979, 24.448], [8.461, 9.812, 17.008], [0.234, 7.969, 24.502], [3.227, 6.071, 20.385], [5.477, 7.975, 24.506], [6.295, 4.515, 16.919], [7.118, 0.932, 20.893], [8.296, 0.975, 24.466], [6.165, 7.943, 18.758], [4.332, 2.724, 24.077], [4.218, 1.13, 19.968], [3.08, 6.221, 22.486], [9.747, 9.45, 18.508], [1.669, 4.472, 22.97], [3.086, 9.735, 22.487], [3.144, 4.274, 12.227], [5.812, 9.727, 22.696], [8.288, 2.539, 20.363], [9.784, 3.388, 19.29], [3.038, 4.476, 24.443], [9.589, 2.72, 24.087], [0.552, 6.221, 22.687], [2.11, 2.914, 18.695], [8.292, 7.975, 24.46], [6.923, 4.475, 22.986], [0.234, 4.471, 24.505], [1.138, 3.588, 14.347], [3.085, 2.722, 22.486], [9.562, 0.975, 20.325], [3.038, 7.976, 24.438], [7.194, 9.82, 18.7], [8.506, 9.818, 20.347], [9.758, 8.134, 20.655], [9.587, 6.22, 24.086], [4.142, 5.022, 17.9], [8.291, 4.474, 24.46], [8.341, 9.732, 22.505], [0.837, 4.546, 18.831], [0.239, 0.972, 24.507], [2.15, 7.943, 20.814], [6.927, 0.976, 22.99], [4.61, 9.146, 19.097], [5.812, 2.725, 22.696], [6.922, 7.976, 22.987], [10.058, 6.111, 19.237], [6.947, 2.853, 18.705], [9.346, 4.72, 13.728], [1.862, 9.625, 18.83], [7.141, 1.053, 13.821], [5.983, 5.941, 14.588], [4.839, 5.446, 16.467], [5.439, 0.782, 18.111], [8.458, 1.353, 17.122], [0.5, 1.142, 18.462], [8.363, 3.526, 15.59], [7.426, 2.81, 16.734], [1.654, 8.533, 14.466], [7.728, 7.896, 17.196], [6.18, 2.01, 15.973], [5.024, 6.567, 19.761], [8.984, 7.185, 14.848], [1.65, 4.796, 15.308], [0.932, 4.486, 16.827], [3.482, 5.074, 15.375], [0.146, 7.937, 15.375], [7.099, 9.597, 15.373], [9.947, 9.5, 15.602]]}, "run_times": ["melt and quench of 2 cells with the learned potential PET-MAD, 64 runs (166 atoms): 2,007 to 5,670 s each on 4 vCPUs (AMD EPYC, Intel Xeon).", "r²SCAN relaxation, 128 runs (166 atoms): 115 to 1,144 s each on 16 vCPUs (AMD EPYC, Intel Xeon).", "HSE06 single point, 4 runs (166 atoms): 723 to 1,045 s each on 16 vCPUs (AMD EPYC, Intel Xeon)."]}